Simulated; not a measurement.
{"formula": "MgInCrO4", "space_group": "P4_122", "property": "lattice thermal conductivity", "of": {"temperature_K": 300}, "method": {"name": "the phonons' Boltzmann equation with three-phonon, four-phonon and isotope scattering but none by spins, and wave-like tunnelling between branches, on forces from r²SCAN+U", "program": "The DFT code, phono3py 4.13 and FourPhonon 1.3, with our own scripts for the force constants", "known_error": "In our test of r²SCAN near 300 K on 44 crystals that are bonded in three dimensions, it lay typically 13% above single crystals' measured values and 50% above polycrystals', and one in ten was off by a factor of 2. None of those was a metal or a magnet, or held hydrogen."}, "notes": ["The conductivity is a mean over directions, for the perfect lattice as it is at 0 K, whether or not that survives to this temperature.", "The force constants were fitted to the forces in 26 randomly displaced supercells, with Born charges found by perturbation theory with PBEsol+U, on the crystal as relaxed in that, with a U of 2.8 eV on Cr.", "The forces are those of the antiferromagnetic state that was calculated, at 0 K. Heat that the spins carry is left out, and so is their scattering of phonons. That scattering would lower the lattice's part, above all where the spins are disordered. In our test at 300 K, MnF₂, MnO and MnTe, and NiO and Fe₂O₃ with a U, came out at 0.7 to 1.4 times their measured conductivities, but Cr₂O₃ at 3.4 times.", "The strongest bonds set the cubic forces' share, which says little of a loosely held atom.", "The carriers' medians are weighted by the heat that each mode carries, and that of the free path needn't be the product of the other two. These medians follow whichever modes still carry the heat, so more scattering can raise them.", "Branches are counted from the lowest at each wavevector.", "The phonons' mesh has 245 wavevectors, and a listed mode's share of the heat is that of all its equivalent wavevectors together. The modes nearest Γ also stand for the longer waves that the mesh misses, so their shares, and those of the lowest frequencies, depend on the mesh.", "Tunnelling between branches is in the conductivity, and is left out of the shares of the heat and of the medians.", "The crystal is taken as perfectly ordered, and any mixing of its elements on one kind of site, as in a solid solution, would usually lower the conductivity, and greatly if their masses differ widely.", "An element's sites are numbered in the order in which the structure lists them.", "The heat capacity and the diffusivity too are the vibrations' alone.", "Wavevectors q are in the reciprocal axes of the conventional cell.", "The remaining notes are on the crystal's structure and ground state.", "In our tests on oxides, the gap in r²SCAN with a U missed measured ones by 0.5 eV on average, and was about as often too wide as too narrow.", "r²SCAN+U can choose the wrong magnetic order, or give one to a crystal that really has none."], "structure": {"cell": {"a": 6.13, "c": 8.595}, "sites": [["Mg", "4c", 0.2509, 0.2509, 0.375], ["In", "4a", 0, 0.2631, 0], ["Cr", "4b", 0.5, 0.2641, 0], ["O", "8d", 0.0283, 0.2661, 0.7481], ["O", "8d", 0.267, 0.4918, 0.9836]], "relaxed_in": "r²SCAN+U (U = 1 eV on Cr)", "starting_structure": "a calculated one from the Open Quantum Materials Database"}, "values": {"conductivity_W_per_m_K": 23, "conductivity_by_axis_W_per_m_K": {"a": 22, "b": 22, "c": 24}, "isotopically_pure_conductivity_W_per_m_K": 23, "conductivity_in_100_nm_grains_W_per_m_K": 7.3, "conductivity_by_axis_within_one_100_nm_grain_W_per_m_K": {"a": 7.1, "b": 7.1, "c": 7.6}, "frequency_below_which_heat_is_carried_in_100_nm_grains_cm-1": {"50%": 84, "90%": 221}, "percent_of_heat_by_the_lowest_three_branches_in_100_nm_grains": 66, "lattice_thermal_diffusivity_mm2_per_s": 8.4, "isochoric_heat_capacity_MJ_per_m3_K": 2.69, "heat_carriers": {"median_free_path_nm": 300, "median_speed_km_per_s": 3.5, "median_lifetime_ps": 63, "percent_of_heat_capacity_that_carries_half_the_heat": 0.39}, "frequency_below_which_heat_is_carried_cm-1": {"50%": 58, "90%": 105}, "percent_of_heat_by_frequency_cm-1": {"0 to 40": 28, "40 to 60": 22, "60 to 80": 26, "80 to 100": 12, "100 to 120": 3, "120 to 140": 2, "140 to 160": 1, "160 to 180": 1, "over 180": 4}, "percent_of_heat_by_branch": {"1": 27, "2": 38, "3": 22, "4": 2, "5": 1, "6": 1, "7 to 84": 8}, "modes_that_carry_the_most_heat": [{"branch": 2, "at": "q = (1/7, 0, 0)", "equivalent_wavevectors": 4, "frequency_cm-1": 31, "speed_km_per_s": 4.0, "lifetime_ps": 290, "percent_of_heat": 7.9}, {"branch": 3, "at": "q = (1/7, 0, 0)", "equivalent_wavevectors": 4, "frequency_cm-1": 55, "speed_km_per_s": 6.8, "lifetime_ps": 75, "percent_of_heat": 6.0}, {"branch": 3, "at": "q = (1/7, 0, 1/5)", "equivalent_wavevectors": 8, "frequency_cm-1": 77, "speed_km_per_s": 6.5, "lifetime_ps": 49, "percent_of_heat": 6.0}, {"branch": 2, "at": "q = (1/7, 0, 1/5)", "equivalent_wavevectors": 8, "frequency_cm-1": 40, "speed_km_per_s": 3.5, "lifetime_ps": 140, "percent_of_heat": 5.0}, {"branch": 2, "at": "q = (0, 0, 1/5)", "equivalent_wavevectors": 2, "frequency_cm-1": 32, "speed_km_per_s": 3.9, "lifetime_ps": 320, "percent_of_heat": 4.4}, {"branch": 1, "at": "q = (0, 0, 1/5)", "equivalent_wavevectors": 2, "frequency_cm-1": 30, "speed_km_per_s": 3.9, "lifetime_ps": 300, "percent_of_heat": 4.0}, {"branch": 1, "at": "q = (1/7, 0, 0)", "equivalent_wavevectors": 4, "frequency_cm-1": 26, "speed_km_per_s": 3.3, "lifetime_ps": 200, "percent_of_heat": 3.8}, {"branch": 2, "at": "q = (1/7, 1/7, 1/5)", "equivalent_wavevectors": 8, "frequency_cm-1": 54, "speed_km_per_s": 3.8, "lifetime_ps": 97, "percent_of_heat": 3.7}], "heat_capacity_weighted_anharmonic_linewidth_percent_of_frequency": 0.77, "cubic_forces_at_classical_thermal_displacements_percent_of_harmonic": 15, "four_phonon_percent_of_heat_carrying_phonons_scattering": 2, "tunnelling_percent_of_conductivity": 2}, "ground_state": {"method": "r²SCAN+U", "program": "dft", "energy_above_hull_meV_per_atom": 42, "magnetic_order": "antiferromagnetic"}, "notes_on_the_results": {"notes": ["The conductivity would be 2% higher without four-phonon scattering, and unchanged in the relaxation-time approximation.", "Our own correction for the longest sound waves, which phono3py's mesh samples poorly, gives 22% of the conductivity.", "The grains' walls are taken to scatter every phonon. The conductivity in grains includes 0.38 W/(m K) of tunnelling, which was calculated again with the walls' scattering added to the modes' widths. The values by axis within one grain include tunnelling.", "By the fitted force constants, the lowest optical mode at Γ is 101 cm⁻¹, moving the atoms mostly perpendicular to c, with 87% of its kinetic energy on In; and the lowest mode of the waves that double the cell, at Z, is 72 cm⁻¹, moving the atoms mostly perpendicular to c, with 57% of its kinetic energy on In, 21% on O (11% on O1 and 10% on O2) and 15% on Cr. A mode can be low because its atoms are heavy, so these shares needn't show which atom is held most loosely.", "A separate calculation of its harmonic spectrum, by frozen waves, found no imaginary mode at its own wavevectors."]}, "run_times": {"this_property": ["Drawing of randomly displaced supercells: 3 s on 4 vCPUs (AMD EPYC).", "r²SCAN+U single point, 30 runs (spin-polarised): from 20 s (224 atoms, 1 k-point) to 8.4 min (280 atoms, 4 k-points) on 16 vCPUs, summing to 58 min.", "PBEsol+U single point, 2 runs (56 atoms, spin-polarised): 19 s (3×3×3 k-mesh) and 40 s (54 k-points) on 16 vCPUs (Intel Xeon).", "PBEsol+U relaxation (56 atoms, 3×3×3 k-mesh, spin-polarised, 5 steps): 39 s on 16 vCPUs (Intel Xeon).", "PBEsol+U single point with band energies, 2 runs (56 atoms, 54 k-points, spin-polarised): 17 s (bands at 5 k-points) and 3.5 min (bands at 52 k-points) on 16 vCPUs.", "PBEsol+U DFPT permittivity and Born charges with their ground state (56 atoms, 36 k-points, further k-points of its own for the field's response, spin-polarised): 62 s on 16 vCPUs (AMD EPYC).", "phono3py and FourPhonon, phonon Boltzmann transport with three-phonon scattering and randomly sampled four-phonon processes, after a fit of force constants to given forces (28 atoms, 245 three-phonon q-points): 4.3 min on 16 vCPUs (AMD EPYC).", "Together these used 18 vCPU-hours."]}}